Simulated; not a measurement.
{"formula": "TmTi2Ga4", "space_group": "I4/mmm", "property": "magnetic ground state among collinear orders", "method": {"name": "r²SCAN", "program": "our DFT code", "known_error": "On metals with no moment on V to Ni or in an f shell in our tests, it told rightly whether a magnet has a net moment or is an antiferromagnet in 4 of 7, gave moments to 7 of 18 that have no magnetic order, and made weak magnets' moments several times too large. Its competing phases and elements may have used one too. Put on one zero, their energies agreed within 0.13 meV per atom in nine of ten, but about one magnetic run in fifty ended in another state."}, "notes": ["The moments are spins alone, and a site's is that within a sphere whose radius is about 0.4 of its atom's shortest bond.", "Tm is calculated as trivalent, with its 4f electrons held in the core, so their moment and levels are left out. Its PAW file is pslibrary's, regenerated with an added f projector that was set by agreement with VASP.", "r²SCAN can give a metal moments that are too large, or that the real one lacks, and can choose the wrong order."], "caution": "Some of these results are doubtful; see the notes after them.", "values": {"magnetic_order_without_4f_moments": "antiferromagnetic", "kind_of_order_is_decided_in_this_method": true, "net_moment_without_4f_moments_μB_per_formula_unit": 0.0, "site_moments_without_4f_moments_μB": {"Ti": [0.73, -0.73]}, "list_of_orders": [{"order": "the ground state's order (spins opposed in none of the Ti–Ti pairs at 2.75 Å and all at 4.70 Å)", "energy_meV_per_magnetic_atom": -11.6}, {"order": "spins opposed in none of the Ti–Ti pairs at 2.75 Å and 3/4 at 4.70 Å", "energy_meV_per_magnetic_atom": -10.1}, {"order": "spins opposed in none of the Ti–Ti pairs at 2.75 Å and half at 4.70 Å", "energy_meV_per_magnetic_atom": -7.8}, {"order": "parallel spins", "energy_meV_per_magnetic_atom": 0}, {"order": "spins opposed in all of the Ti–Ti pairs at 2.75 Å and none at 4.70 Å (0.2 μB on Ti)", "energy_meV_per_magnetic_atom": 20}]}, "structure": {"cell": {"a": 6.636, "c": 5.524}, "sites": [["Tm", "2a", 0, 0, 0], ["Ti", "4d", 0, 0.5, 0.25], ["Ga", "8h", 0.3047, 0.3047, 0]], "relaxed_in": "r²SCAN", "starting_structure": "a calculated one from the Materials Project"}, "ground_state": {"method": "r²SCAN", "program": "our DFT code", "energy_above_hull_meV_per_atom": 1}, "notes_on_the_results": {"notes": ["By their coarse meshes of k-points, the list's energies can be several meV off.", "Spins are parallel out to 2.76 Å, and opposed in all of the Ti–Ti pairs at 4.69 Å and in all at 5.44 Å. The spins form alternating (100) layers, 3.3 Å apart.", "This is the lowest state found from 12 collinear starts. The list's distances and energies, per Ti, are from rougher runs with fewer k-points, on the structure relaxed from parallel spins. With the two compared states relaxed and with the full k-points, this state lies 12.4 meV per Ti below parallel spins. The list leaves out further states, from +11.3 up."]}}